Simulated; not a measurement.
{"property": "adsorption energy", "adsorbate": "BF3", "adsorbate_name": "boron trifluoride", "adsorbate_formula": "BF3", "surface": "α-quartz SiO₂(0001) with 9.7 geminal silanols per nm²", "series": ["Adsorption of compounds of B on α-quartz SiO₂(0001) with 9.7 geminal silanols per nm², changing the ligands", "Adsorption of the compounds MF3 on α-quartz SiO₂(0001) with 9.7 geminal silanols per nm², changing the central atom M", "Adsorption of BF3 on hydroxylated SiO₂, changing its form and face"], "definition": "The energy of the slab with one adsorbate, less those of the relaxed clean slab and the free adsorbate, so that a negative one means binding. It has no zero-point, thermal or spin–orbit term.", "method": "Plane-wave PAW DFT, with a dipole correction and Gaussian smearing of 0.01 eV, extrapolated to none. r²SCAN+rVV10 relaxed the slabs at a cutoff of 570 eV with the Γ point. rev-vdW-DF2, RPBE-D3, HSE06-D3 and ωB97M-V are self-consistent single points on those structures, at 510 eV (570 for ωB97M-V). D3 is the dftd3 library's, with zero damping for RPBE and Becke–Johnson damping for HSE06. The free adsorbate is in a box, at Γ. The DFT code's cutoffs are the middle of a smooth edge, and its single points have its search for lower electronic states. The slab's runs have no spin, and that with the adsorbate was tested for a magnetic state.", "slab": "The slab was cut from the bulk crystal, with five planes of Si. Its lowest layers are held at the bulk's places, and their cut bonds are capped with OH. Its top was annealed with the learned potential PET-MAD-S 1.6, and r²SCAN+rVV10 then chose among several forms. Its cell has 35 Si, 84 O and 28 H, and one adsorbate on one side, which is 0.70 per nm².", "search": "The learned potential PET-MAD with D3 and another learned potential proposed poses from 208 starts and 48 further moves. DFT took a few steps in 10 trials, and went on to relax 4. The search was for the whole molecule, and didn't look for its reactions, whose products may lie much lower. Starts were put in contact, so a barrier may lie between the gas and a structure here.", "known_errors": "Against 14 measured energies of small molecules on hydroxylated silica, r²SCAN+rVV10 failed our check. It missed them by 0.51 eV on average (95% of their mean), mostly binding too strongly, and changes between like cases by 0.30 eV (326%). The other methods' errors in the energies were 83% in rev-vdW-DF2, 78% in RPBE-D3, 101% in HSE06-D3 and 93% in ωB97M-V. All but one of those cases set a powder against the best site of a small patch of glass, which has deep hollows and strained Si. They leave out additions across a Si–O bond, by a rule made after the first results. On quartz, the one crystal, r²SCAN+rVV10's error was 5%. None of those adsorbates had B or F. In 76 adsorptions of molecules on silicon and, less often, its oxide and nitride, mostly weak ones, the mean differences from our values corrected to CCSD(T) were 8% (0.05 eV) for r²SCAN+rVV10, 10% for rev-vdW-DF2, 12% for ωB97M-V, 15% for RPBE-D3 and 17% for HSE06-D3. In 70 random cases, two searches that were at least as thorough as this one differed by over 0.05 eV in five (by up to 1.2 eV, or about 50%), and in a sixth only one of them found a minimum with the molecule whole. So a lower structure is missed in a few per cent or more. In 25 cases, 1.3 to 2 times the area moved the energy by 0.02 eV on average (1%), and 0.19 at most. In 27 cases on nine crystalline faces, a slab half as thick again moved it by 0.01 eV on average (1%) and 0.08 at most, but on rutile TiO₂(110) the thickness moved it by up to 0.3 eV (12%).", "adsorption_energy_eV": {"r²SCAN+rVV10": -0.66, "rev-vdW-DF2": -0.5, "RPBE-D3": -0.24, "HSE06-D3": -0.55, "ωB97M-V": -0.55}, "agreement": "The 5 functionals agree on the sign. They span 0.42 eV, or 64% of r²SCAN+rVV10's value.", "in_r²SCAN+rVV10": {"geometry": {"about": "A bond here is a distance within 0.4 Å of the sum of two covalent radii, or 0.3 Å with H.", "binding": "Its B is bonded to 1 O of the surface. It accepts 1 hydrogen bond.", "bonds_to_the_surface": {"adsorbate B (which had bonds to 3 F) to surface O (which had bonds to 1 H and 1 Si)": {"ang": [1.62], "bond_index_ICOBI": [0.55]}}, "hydrogen_bonds_ang": [{"surface O–H···F": 1.72}], "height_of_its_lowest_B_over_the_outermost_O_ang": 1.5, "its_most_changed_bonds_free_and_adsorbed_ang": {"B–F": [[1.311, 1.389], [1.311, 1.369], [1.311, 1.345]]}, "angles_free_and_adsorbed_deg": {"at its bonded B": [[120.0, 120.0, 120.0], [111.8, 113.6, 116.2]]}, "largest_move_in_the_slab_but_for_H_ang": {"O": 0.46}, "shortest_distance_to_its_periodic_images_ang": 10.66}, "parts_of_the_energy_eV": {"straining_the_slab": 0.46, "straining_the_adsorbate": 1.06, "joining_the_two_in_those_shapes": -2.18}, "rVV10's_term_within_the_whole_eV": -0.17, "bader_charges_e": {"net_on_the_adsorbate's_atoms": -0.06, "at_its_closest_bonds_before_and_after": {"adsorbate B (which had bonds to 3 F)": [2.51, 2.51], "surface O (which had bonds to 1 H and 1 Si)": [-1.5, -1.54]}}, "dipole_of_the_free_adsorbate_debye": 0.0, "shift_of_the_vacuum_level_on_adsorption_eV": 0.54, "vibrations": {"about": "Harmonic and unscaled. The slab is fixed but for atoms bonded to the adsorbate (unless 6.5 or more times as heavy as their partner), so some modes are partly the slab's. The zero-point change is with all of it fixed. The adsorbed list has only modes with over 12% of their kinetic energy on the adsorbate. Modes against the surface are rough, and those under 100 cm⁻¹ aren't listed.", "free_per_cm": [1465, 1461, 886, 684, 477, 476], "adsorbed_per_cm": [1279, 1164, 871, 671, 637, 506, 479, 366, 267, 190, 152, 117], "change_of_zero_point_energy_on_adsorption_eV": 0.03}, "structure": {"about": "In Å, from the slab's nearest atom, with z along the outward normal.", "cell_ang": [[12.878, 0.0, 0.0], [-6.439, 11.153, 0.0], [0.0, 0.0, 26.0]], "adsorbate": ["B 0.61 0.19 1.49", "F 1.00 1.50 1.50", "F 1.70 -0.67 1.51", "F -0.36 -0.15 2.35"], "nearest_atoms_of_the_slab": ["O 0.00 0.00 0.00", "H 2.99 0.23 0.81", "H -0.26 -0.98 -0.13", "O 3.67 0.62 0.23", "Si -0.45 1.33 -0.89", "O -1.38 2.29 0.02", "O 0.89 2.07 -1.38", "O -0.40 -2.51 -0.02", "H 3.79 2.34 0.09", "H -0.93 3.97 0.04", "O 1.84 -2.61 -1.38", "Si 4.38 -0.34 -0.87", "H -1.34 -2.77 0.04", "H -2.33 2.07 0.06", "H 4.67 -2.49 -0.01", "Si 0.57 -3.50 -0.91"]}}, "orbital_levels_from_the_vacuum_eV": {"about": "A thin slab's edges differ from a thick crystal's, and may be those of either face. An empty level within 1.2 eV of the vacuum is left out.", "r²SCAN+rVV10": {"clean_slab_over_the_whole_zone": {"highest_filled": -8.37, "lowest_empty": -1.91}, "free_adsorbate": {"highest_filled": -10.54}, "with_the_adsorbate_on_the_mesh": {"highest_filled": -8.86, "lowest_empty": -2.42, "shares_of_those_on_the_adsorbate": [0.0, 0.0]}}, "HSE06": {"clean_slab_over_the_whole_zone": {"highest_filled": -9.29, "lowest_empty": -1.64}, "free_adsorbate": {"highest_filled": -11.84}, "with_the_adsorbate_on_the_mesh": {"highest_filled": -9.79, "lowest_empty": -2.15, "shares_of_those_on_the_adsorbate": [0.0, 0.0]}}}, "runs_below": "They are those on the slab with its adsorbate, and any that ran out of memory. The references' had like inputs, and are left out with their warnings. The first steps were stopped after six on purpose, which the DFT code can call a failure.", "run_times": ["relaxations with a learned potential, and not DFT (151 atoms): 32 s on one shared H100.", "search for poses with the learned potential PET-MAD-S 1.6.0 and D3 (151 atoms): 1,413 s on 16 vCPUs (AMD EPYC).", "r²SCAN+rVV10 first steps from several poses in the DFT code, 3 runs (151 atoms): 143 to 316 s each on 8 vCPUs (AMD EPYC).", "r²SCAN+rVV10 relaxation, 3 runs (151 atoms): 63 to 178 s each on 8 vCPUs (AMD EPYC).", "r²SCAN+rVV10 forces at displaced structures, for vibrations, in the DFT code (151 atoms): 945 s on 8 vCPUs (AMD EPYC).", "r²SCAN+rVV10 single point, 2 runs (151 atoms): 110 to 236 s each on 8 vCPUs (AMD EPYC).", "rev-vdW-DF2 and RPBE single points (151 atoms): 45 s on 8 vCPUs (AMD EPYC).", "HSE06 single point (151 atoms): 19 s on one H200.", "ωB97M-V single point (151 atoms): 20 s on one H200."]}